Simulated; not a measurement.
{"formula": "EuCuSF", "space_group": "P4/nmm", "property": "relaxed structure and formation energy", "method": {"name": "r²SCAN", "program": "dft", "known_error": "On compounds other than oxides and halides in our tests, it missed measured formation enthalpies by 0.06 eV per atom and volumes by 1.6% on average. Its competing phases and elements may have used any of our builds. Put on one zero, their energies agreed within 0.13 meV per atom in nine of ten, but about one magnetic run in fifty ended in another state."}, "notes": ["A learned potential took the relaxation's first steps, and DFT finished it. No distortion of lower symmetry was looked for, except any that an order of spins or orbitals brings, so the crystal may be unstable against one.", "The hull is built from a list of measured and predicted phases of these elements, in the same method. Most of those were relaxed by a learned potential and then loosely by DFT, which in a few left the potential's cell as it was.", "In our tests the cohesive energies of 22 transition metals missed by 0.4 eV per atom on average, and a compound carries its elements' errors in proportion.", "Our list of phases has no other structure of this formula, so none was compared.", "r²SCAN can make the volume of a compound of divalent Eu 5% too small.", "r²SCAN can choose the wrong magnetic order, or give one to a crystal that really has none."], "caution": "Some of these results are doubtful; see the notes after them.", "structure": {"origin_choice": 2, "cell": {"a": 3.897, "c": 8.602}, "sites": [["Eu", "2c", 0.25, 0.25, 0.3249], ["Cu", "2a", 0.75, 0.25, 0], ["S", "2c", 0.25, 0.25, 0.8359], ["F", "2b", 0.75, 0.25, 0.5]], "relaxed_in": "r²SCAN", "before_relaxation": {"source": "a calculated one from the Materials Project", "space_group": "P4/nmm", "origin_choice": 2, "cell": {"a": 3.92, "c": 8.631}, "sites": [["Eu", "2c", 0.25, 0.25, 0.3235], ["Cu", "2a", 0.75, 0.25, 0], ["S", "2c", 0.25, 0.25, 0.835], ["F", "2b", 0.75, 0.25, 0.5]]}}, "values": {"formation_energy_eV_per_atom": -2.257, "energy_above_hull_meV_per_atom": 61, "cohesive_energy_eV_per_atom": 4.73, "band_gap_eV": 0.36, "gap_is_direct": false, "least_direct_gap_eV": 0.42, "density_g_per_cm3": 6.78, "volume_Å3_per_atom": 16.33, "magnetic_order": "ferromagnetic", "kind_of_order_is_decided_in_this_method": false, "net_moment_μB_per_formula_unit": 7.0, "dimensions_of_bonding": 3, "is_polar": false, "nearest_neighbours_Å": {"Cu–S": 2.41, "Eu–F": 2.46}, "neighbours": {"Eu": "4 F at 2.46 Å and 4 S at 3.08 Å", "Cu": "4 S at 2.41 Å and 4 Cu at 2.76 Å [CuS₄ tetrahedron]", "S": "4 Cu at 2.41 Å and 4 Eu at 3.08 Å", "F": "4 Eu at 2.46 Å"}, "shortest_distances_of_other_pairs_Å": {"Eu–Cu": 3.41, "Eu–Eu": 3.9}, "lowest_mixture_of_other_formulas": [{"formula": "Eu2CuS3", "space_group": "Pnma", "share_of_atoms": 0.438, "formation_energy_eV_per_atom": -1.831, "structure_is_by_analogy": true}, {"formula": "Eu5F12", "space_group": "I4/m", "share_of_atoms": 0.354, "formation_energy_eV_per_atom": -4.224, "structure_is_from": "our own calculations"}, {"formula": "Cu", "share_of_atoms": 0.13}, {"formula": "Cu3S2", "space_group": "P-42_1m", "share_of_atoms": 0.078, "formation_energy_eV_per_atom": -0.267, "structure_is_by_analogy": true}], "energy_above_that_mixture_meV_per_atom": 61}, "measured": ["Measured: volume 16.85 Å³/atom (diffraction)."], "notes_on_the_results": {"notes": ["Through its 4 S and 4 F, Eu shares faces with 4 Eu, edges with 4 Eu and 4 Cu, and corners with 4 Eu and 8 Cu. Through its 4 S, Cu shares edges with 4 Eu and 4 Cu, and corners with 8 Eu and 4 Cu (Cu–S–Cu 108°).", "The formation energy is relative to distorted bcc Eu (antiferromagnetic in r²SCAN), fcc Cu, orthorhombic S₈ and F₂ molecules.", "The relaxed crystal is itself among the listed phases, one from the Materials Project, and the Materials Project or the COD lists a sample in its space group.", "Going by its formulas, the lowest mixture of competing phases holds more trivalent Eu than the crystal does. r²SCAN binds that ion too weakly, and so puts the crystal too low against that mixture.", "The magnetic order is undecided, since the lowest states are too close to rank with confidence.", "The gap depends on the order: in r²SCAN and on the same k-points, another state, with opposed spins and no net moment, has a gap that is 0.15 eV wider.", "The band gap is indirect, from a point near k = (0.31, 0.31, 0) to Γ. Both edges of the gap belong to the majority spin. The least direct gap within one spin lies at Γ. r²SCAN puts europium's filled 4f states too high, so the real gap may be much wider than r²SCAN's. Here k is in the reciprocal axes of the conventional cell."]}, "run_times": {"relaxation_and_ground_state": ["r²SCAN single point, 9 runs (spin-polarised): from 12 s (8 atoms, 72 k-points) to 28 s (8 atoms, 512 k-points) on 4 vCPUs (AMD EPYC), summing to 3.0 min.", "r²SCAN single point, 2 runs (16 atoms, spin-polarised): 9 s (72 k-points, light settings) and 12 s (196 k-points) on 16 vCPUs (AMD EPYC).", "r²SCAN relaxation (8 atoms, 144 k-points, spin-polarised, 6 steps): 25 s on 4 vCPUs (AMD EPYC).", "r²SCAN single point with band energies (8 atoms, 392 k-points, bands at 122 k-points, spin-polarised): 14 s on 16 vCPUs (AMD EPYC).", "r²SCAN single point with band energies (8 atoms, 392 k-points, bands at 10 k-points, spin-polarised): 27 s on 4 vCPUs (AMD EPYC).", "Together these used 25 vCPU-minutes."]}}